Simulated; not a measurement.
{"formula": "SrZn2Ti2O7", "space_group": "Imm2", "property": "spin–orbit splittings at the band edges", "method": {"name": "r²SCAN with spin–orbit coupling", "program": "dft", "known_error": "In our tests on 11 semiconductors with no atom heavier than tellurium, r²SCAN's split-off energies were typically 5% under the measured ones (in Carrier and Wei, arXiv:cond-mat/0403409), while its gaps are usually too narrow, and its spin splittings have had only one test against measurement (Sakano et al., arXiv:1205.3005)."}, "notes": ["The bands, and so the gap, were made self-consistent with spin–orbit coupling, with no atom moved.", "Coordinates of k are in the reciprocal axes of the conventional cell.", "The remaining notes are on the crystal's structure and ground state.", "The gap in r²SCAN is typically 20 to 30% too narrow, by our tests."], "values": {"r²SCAN_gap_without_the_coupling_eV": 2.93, "r²SCAN_gap_with_the_coupling_eV": 2.93, "valence_top_at": "zone-boundary point k = (0.5, 0.5, 0.5)", "conduction_bottom_at": "zone-boundary point k = (0, 1, 0)", "valence_spin_splitting_meV": 1, "conduction_spin_splitting_meV": 0, "conduction_spin_splitting_coefficient_α_eV_Å": "under 0.05"}, "structure": {"cell": {"a": 3.667, "b": 16.133, "c": 4.933}, "sites": [["Sr", "2a", 0, 0, 0], ["Zn", "4d", 0, 0.2736, 0.4591], ["Ti", "4d", 0, 0.3876, 0.9656], ["O", "2b", 0, 0.5, 0.8488], ["O", "4d", 0, 0.1179, 0.3637], ["O", "4d", 0, 0.2668, 0.8646], ["O", "4d", 0, 0.3928, 0.3286]], "relaxed_in": "r²SCAN", "starting_structure": "a calculated one from the Alexandria database"}, "ground_state": {"method": "r²SCAN", "program": "dft", "energy_above_hull_meV_per_atom": 56, "magnetic_order": "none"}, "notes_on_the_results": {"notes": ["Without the coupling, neither edge is a threefold level that lies clear of the other bands, so no split-off energy is given.", "Spins at the valence edge: the band's two branches lie 1.4 meV apart. The edge is a valley away from the k-points at which time reversal makes them meet, so it has no linear coefficient.", "Spins at the conduction edge: the band's two branches lie within 1 meV of each other. Near the zone-boundary point k = (0, 1, 0) they have no splitting that is linear in k, or one with a coefficient under 0.05 eV Å. The fit gives about 0.021, which is too small to be resolved here."]}, "run_times": {"this_property": ["r²SCAN+SOC single point with band energies (12 atoms, 72 k-points, with a search for the band edges over many further k-points): 31 s on 16 vCPUs (AMD EPYC)."]}}